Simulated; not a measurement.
{"formula": "Eu2Pt3CuSi4", "space_group": "P-4m2", "property": "orbital make-up of the electronic states", "method": {"name": "r²SCAN, with Löwdin's projections of the states", "program": "our DFT code", "known_error": "In our tests on 61 crystals, our DFT code and VASP agreed within 0.05 eV on a centre and 1 point on a share nine times in ten, but another choice of orbitals often changes a share by 10 to 60% of itself, and typically moves a centre by 0.1 eV, or by 0.3 for an early metal's d and 0.7 for a metal's p."}, "notes": ["Our DFT code projects the states on free atoms' orbitals, made orthogonal by Löwdin's method, and our own script averages over energy, so counts and shares are approximate.", "A shell's centre is the mean energy of the middle 80% of its filled states, over all its element's atoms, and its marks are the means around their 10% and 90% points. Its count includes its share of the bonds, so a formally empty shell has one too.", "Energies are from the Fermi level, and states are counted down to −12 eV, or −17 for Eu 5d and Si 3p. A shell may have gaps between its marks, so its centre is a mean and needn't be a level. Weight in a distant band can pull a mark far out, and the centre too.", "Densities of states are of both spins, and are converged to about 5%, except beside narrow peaks and in dips. Those at the Fermi level are averaged over about 0.1 eV, so beside a steep edge they take in its tail.", "The rest of the states lies in shells that aren't named, such as most elements' outer s, or in no orbital, as between the atoms. Most metals' empty p shells aren't projected on, so their neighbours' counts and shares take in part of that weight.", "The d shell of Eu is wide enough to take in part of the neighbours' states, so its weight in the filled states and at the Fermi level can be too high.", "These states are calculated without spin–orbit coupling, which would split Eu 4f and Pt 5d.", "The remaining notes are on the crystal's structure and ground state.", "r²SCAN puts Eu's filled 4f levels too high, which narrows the gap of a compound of divalent Eu or closes it, and its volume can be 5% too small. It also binds trivalent Eu too weakly, by about 0.6 eV for each Eu atom beyond its usual error, in our test against measurement.", "r²SCAN can choose the wrong magnetic order in a metal."], "caution": "The crystal's structure or ground state is in some doubt; see the notes after the results.", "structure": {"cell": {"a": 4.223, "c": 9.845}, "sites": [["Eu", "2g", 0, 0.5, 0.2501], ["Pt", "1a", 0, 0, 0], ["Pt", "2g", 0, 0.5, 0.6234], ["Cu", "1b", 0.5, 0.5, 0], ["Si", "1c", 0.5, 0.5, 0.5], ["Si", "1d", 0, 0, 0.5], ["Si", "2g", 0, 0.5, 0.871]], "relaxed_in": "r²SCAN", "starting_structure": "a guess, made by putting other elements into another crystal's structure, and relaxing or resizing it with learned potentials"}, "values": {"filled_shells": {"Eu 5d": {"electrons_per_atom": 2.0, "centre_eV": -3.43, "lower_mark_eV": -9.1, "upper_mark_eV": -0.4}, "Eu 4f": {"electrons_per_atom": 6.7, "centre_eV": -0.37, "lower_mark_eV": -0.6, "upper_mark_eV": -0.2}, "Pt 5d": {"electrons_per_atom": 8.9, "centre_eV": -4.34, "lower_mark_eV": -6.3, "upper_mark_eV": -2.1}, "Cu 3d": {"electrons_per_atom": 9.7, "centre_eV": -3.38, "lower_mark_eV": -4.4, "upper_mark_eV": -2.4}, "Si 3p": {"electrons_per_atom": 2.8, "centre_eV": -3.75, "lower_mark_eV": -6.9, "upper_mark_eV": -0.6}}, "states_at_the_fermi_level_per_eV_per_atom": 0.63, "mean_states_per_eV_per_atom_in_ranges_from_the_fermi_level": {"−1.5 to 0 eV": 1.38, "−0.3 to 0 eV": 1.81, "0 to 0.3 eV": 0.45, "0 to 1.5 eV": 0.35}, "shares_at_the_fermi_level_percent": {"Eu 4f": 40, "Si 3p": 23, "Eu 5d": 15, "Pt 5d": 12, "Cu 3d": 2, "the rest": 8}, "states_at_the_fermi_level_per_eV_per_atom_of_its_element": {"Eu 5d": 0.47, "Eu 4f": 1.27, "Pt 5d": 0.24, "Cu 3d": 0.14, "Si 3p": 0.37}}, "ground_state": {"method": "r²SCAN", "program": "our DFT code", "energy_above_hull_meV_per_atom": 0, "magnetic_order": "antiferromagnetic"}, "notes_on_the_results": {"notes": ["Within 1.5 eV of the Fermi level the density of states, per eV and atom and averaged over about 0.1 eV, is highest (3.87) at −0.35 eV. It stays above half of that from −0.58 to −0.18 eV. Within 1.5 eV of the Fermi level it is lowest (0.26) at the upper end of that range.", "The remaining notes are on the crystal's structure and ground state.", "Spin–orbit coupling takes the ground state's density of states at the Fermi level from 0.63 to 0.80 per eV per atom. So large a change may come from a sharp peak, and is then unreliable."]}, "run_times": {"this_property": ["Our DFT code, r²SCAN single point with density of states (20 atoms, 144 k-points, 847-point k-mesh for the density of states, spin-polarised): 7.6 min on 16 vCPUs (Intel Xeon)."]}}